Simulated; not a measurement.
{"formula": "NdMgNi4", "space_group": "F-43m", "property": "electric field gradients and quadrupole couplings", "method": {"name": "r²SCAN", "program": "our DFT code", "known_error": "In our tests on 74 crystals, none a known magnet or with a U, 83 quadrupole couplings lay typically 10% from the measured ones, but small ones can be far off, and in four salts with nearly degenerate d orbitals Fe's Mössbauer splittings were mostly 1.6 to 3 times too large."}, "notes": ["The gradients are for atoms at rest. Vzz is the tensor's principal value of largest size. A coupling is the size of eQVzz/h, for the isotope's tabulated quadrupole moment Q (Stone, IAEA, INDC(NDS)-0833, 2021).", "The gradient at Ni is less sure than the known error says. In our repeats of gradients over 0.3 × 10²¹ V/m² that passed our other checks, our DFT code's and VASP's sizes differed by over a quarter at 17 of 48 sites of Ni and 12 of 44 of Ir, against 4% of all others.", "The gradients are those of the magnetic state, whose order, uneven filling of the orbitals or slight distortion can give a site a gradient or an asymmetry that the structure's symmetry forbids. Where it makes a site's atoms differ, the largest is given. An NQR line leaves out the hyperfine field of that order, which would split it.", "In our tests on five metals of lanthanides with 4f in the core, each relaxed in both codes, our DFT code's and VASP's gradients at atoms other than the lanthanide and Pt differed by up to a quarter, and small ones and their asymmetries by more.", "Any hyperfine field from the 4f moments of Nd is left out.", "The remaining notes are on the crystal's structure and ground state.", "Nd is calculated as trivalent, with its 4f electrons held in the core, so their moment and levels are left out. Its PAW file is pslibrary's, regenerated with an added f projector that was set by agreement with VASP."], "caution": "The crystal's structure or ground state is in some doubt; see the notes after the results.", "structure": {"cell": {"a": 7.031}, "sites": [["Nd", "4a", 0, 0, 0], ["Mg", "4c", 0.25, 0.25, 0.25], ["Ni", "16e", 0.6232, 0.6232, 0.6232]], "relaxed_in": "r²SCAN", "starting_structure": "a calculated one from the Materials Project"}, "values": {"sites": {"Nd": {"Vzz_1e21_V_per_m2": 0.0}, "Mg": {"Vzz_1e21_V_per_m2": 0.0}, "Ni": {"Vzz_1e21_V_per_m2": -1.65, "asymmetry": 0.0, "Vzz_axis": "along ⟨111⟩", "isotope": "61Ni", "quadrupole_coupling_size_MHz": 6.46, "highest_NQR_line_MHz": 3.23}}}, "ground_state": {"method": "r²SCAN", "program": "our DFT code", "energy_above_hull_meV_per_atom": 0, "magnetic_order_without_4f_moments": "ferromagnetic", "kind_of_order_is_decided_in_this_method": false}, "notes_on_the_results": {"notes": ["Among the atoms of Ni, Vzz lies along 4 different directions.", "By Löwdin's projections, Ni's d orbitals hold 8.90 electrons, and dxy + dx²−y² − (dxz + dyz)/2 − dz² is +0.14, with z along the axis of Vzz. These counts move charge from anions to cations, so they compare only between sites with like neighbours, and to about 0.03 electron. A positive imbalance makes Vzz more positive, but uneven p orbitals, which aren't counted, often outweigh it.", "The remaining notes are on the crystal's structure and ground state.", "The magnetic order is undecided, since the lowest states are too close to rank with confidence. DFT often gives a metal weak moments, outside its 4f shells, that the real one lacks, so this one's may not be real."]}, "run_times": {"this_property": ["Our DFT code, r²SCAN single point with electric field gradients (6 atoms, 17×17×17 k-mesh, spin-polarised): 39 s on 16 vCPUs (AMD EPYC).", "Our DFT code, r²SCAN single point with electric field gradients (6 atoms, 13×13×13 k-mesh, spin-polarised): 72 s on 4 vCPUs (AMD EPYC).", "Our DFT code, r²SCAN single point (6 atoms, 1,024 k-points, spin-polarised): 43 s on 4 vCPUs (AMD EPYC).", "Together these used 18 vCPU-minutes."]}}